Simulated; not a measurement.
{"material": "amorphous Bi₃₉Zr₂₄Ba₁₀Te₂₇ oxide", "family": "optical oxide films and glasses", "design": {"base": "Bi", "second": "Te", "second_percent": 27, "third": "Ba", "third_percent": 10, "fourth": "Zr", "fourth_percent": 24}, "nominal_atomic_percent": {"Ba": 3.7, "Bi": 14.42, "O": 63.03, "Te": 9.98, "Zr": 8.87}, "method": "One cell of this glass, which learned potentials quenched from the melt and DFT then relaxed. One cell's values scatter about the glass's. Springs kept the hot anions from pairing. So fast a quench leaves more disorder than a real glass has, and the composition may really crystallise or unmix. VASP then calculated the cells in r²SCAN+rVV10 at one k-point, without spin. A cell counts as relaxed if no force is over 0.15 eV/Å. A learned potential proposes how the ions follow a strain or a field, and directions in which it slides are pinned. That can leave one cell's modulus a fifth too high. The moduli are Voigt's averages, an upper bound. Neighbours are counted within 1.32 times the cation's usual distance to its three nearest anions, and their means are over the cations. The mean bond length averages each kind of bond's median. The formation energy is from the elements' crystals and molecules, whose runs had their own cutoff and k-meshes, with no correction. The electrons' responses are plain r²SCAN's. ε∞ and the Born charges are from our DFT code, by perturbation theory on a 3×3×3 mesh, and the ions' part of κ from its r²SCAN+rVV10 forces at one k-point. For the charges and the ions' part, our DFT code first relaxed each cell's atoms and volume again, in r²SCAN+rVV10. ε∞, the other values and any relaxed structure shown are of the cells as VASP had relaxed them. The spectrum is VASP's, of independent electrons on a 2×2×2 mesh, with the empty bands raised by HSE06's shift. Tauc's line is fitted where α is 30,000 to 200,000 per cm, and no gap is given where it ends well below the cells' lowest transitions. The index is at 633 nm, from our DFT code's ε∞, with that spectrum's dispersion.", "check_against_measurements": {"summary": "Against measurements on dense films and bulk glasses of oxides and oxynitrides, this method's mean error, and its root-mean-square error in a change, were: density 1% low and 5% (45 cases); Young's modulus 18% low and 21% (29 cases); index 1% high and 3% (34 cases); dielectric constant κ 3% low and 37% (76 cases); Tauc gap 13% low and 23% (31 cases, and 1 with no value). Over amorphous materials of all sorts, they were 1% high and 2% for 50 bond lengths, and 1% high and 13% for 53 coordination numbers. No formation energy or thermal conductivity was compared. Those cases had ε∞, the Born charges and the forces from VASP, so the index and κ with our DFT code's haven't been compared with measurements.", "properties": {"density": {"bar": "met", "least_change_taken_as_resolved": "12%"}, "Young's modulus": {"bar": "missed, with an error in a change of 21% (23% among films), against a bar of 11% and 64% for predicting no change", "least_change_taken_as_resolved": "26%"}, "refractive index": {"bar": "missed, with an error in a change of 4.1% among films, against a bar of 3.5% and 19% for predicting no change", "least_change_taken_as_resolved": "7%"}, "dielectric constant κ": {"bar": "missed, with an error in a change of 37% (45% among films), against a bar of 15% and 90% for predicting no change", "least_change_taken_as_resolved": "57%"}, "Tauc gap": {"bar": "missed, with an error in a change of 23%, against a bar of 9% and 39% for predicting no change", "least_change_taken_as_resolved": "26%"}, "mean bond length": {"bar": "missed, with an error in a change of 2.7% among films, against a bar of 2% and 22% for predicting no change", "least_change_taken_as_resolved": "4%"}, "mean coordination number": {"bar": "missed, with an error in a change of 13% (15% among films), against a bar of 10% and 69% for predicting no change", "least_change_taken_as_resolved": "17%"}}}, "atoms_in_the_cell": {"Ba": 4, "Bi": 14, "O": 61, "Te": 10, "Zr": 8}, "density_g_per_cm3": 6.272, "youngs_modulus_gpa": null, "mean_coordination": 5.361, "mean_bond_length_angstrom": 2.269, "formation_energy_ev_per_atom": -1.985, "static_dielectric_constant": 18.542, "refractive_index": 2.119, "tauc_gap_ev": 3.541, "bulk_modulus_gpa": null, "shear_modulus_gpa": null, "electronic_dielectric_constant": 4.246, "hse06_gap_between_levels_at_gamma_ev": 3.483, "failures": [], "structure_from_the_learned_potential": {"cubic_cell_side_angstrom": 12.03, "positions_angstrom": {"Ba": [[10.889, 10.9, 0.623], [0.536, 2.858, 11.012], [2.079, 6.139, 5.792], [2.506, 5.963, 1.658]], "Bi": [[11.192, 0.769, 3.794], [8.001, 11.242, 3.593], [7.901, 11.656, 10.461], [9.58, 1.776, 6.849], [2.805, 10.005, 6.011], [7.901, 2.095, 1.78], [7.083, 4.334, 7.901], [3.608, 1.656, 8.769], [11.594, 8.842, 4.256], [9.035, 6.687, 5.905], [8.886, 4.907, 11.09], [5.251, 9.357, 3.406], [5.159, 6.602, 11.303], [4.512, 0.787, 4.472]], "O": [[0.38, 6.261, 3.421], [10.677, 8.268, 11.634], [10.701, 4.645, 10.132], [6.596, 6.514, 5.803], [4.385, 1.173, 11.23], [3.943, 5.981, 3.907], [3.526, 0.688, 1.892], [2.417, 1.173, 4.32], [5.816, 11.839, 8.62], [6.543, 10.375, 4.851], [11.843, 4.761, 1.063], [0.957, 6.261, 8.396], [2.595, 3.184, 7.382], [3.105, 6.761, 10.677], [3.157, 3.245, 10.23], [7.539, 0.45, 0.545], [4.265, 9.416, 7.798], [10.754, 7.141, 9.322], [11.397, 10.76, 3.317], [10.47, 9.663, 8.715], [3.958, 3.28, 3.558], [1.028, 8.479, 9.978], [8.817, 8.141, 7.481], [9.204, 5.182, 7.472], [1.493, 10.748, 0.319], [3.803, 10.36, 1.213], [4.311, 0.652, 6.569], [11.886, 3.208, 8.493], [0.945, 0.929, 1.866], [8.242, 0.71, 8.044], [11.19, 6.889, 6.596], [5.606, 2.075, 1.256], [5.917, 10.881, 11.195], [11.052, 0.163, 7.603], [1.852, 8.5, 7.397], [11.224, 0.433, 10.499], [1.345, 1.058, 8.791], [0.183, 4.328, 6.274], [11.389, 9.615, 6.358], [5.16, 5.079, 1.593], [3.835, 10.757, 4.085], [9.486, 0.378, 5.193], [7.689, 2.861, 6.514], [3.443, 9.624, 10.156], [1.219, 7.929, 0.562], [2.858, 3.251, 0.859], [4.196, 6.687, 7.497], [6.189, 10.96, 2.295], [9.915, 1.05, 2.177], [4.34, 8.43, 5.403], [7.829, 3.72, 9.771], [1.628, 8.815, 4.639], [5.324, 7.898, 9.658], [7.494, 9.691, 9.223], [9.248, 9.027, 5.065], [8.936, 10.045, 11.314], [7.247, 1.198, 3.518], [0.818, 3.549, 3.329], [8.167, 6.789, 10.494], [4.308, 7.881, 0.688], [5.715, 2.432, 8.167]], "Te": [[0.846, 2.65, 6.956], [9.459, 9.896, 6.819], [5.215, 4.719, 3.424], [4.434, 3.008, 11.768], [6.41, 0.921, 7.167], [2.18, 11.305, 2.034], [5.578, 7.83, 6.778], [0.09, 7.192, 11.097], [0.074, 11.662, 9.049], [11.459, 4.764, 2.879]], "Zr": [[2.3, 2.313, 2.683], [5.466, 9.953, 9.404], [3.111, 7.866, 8.938], [11.255, 5.234, 8.179], [9.118, 8.494, 9.97], [2.802, 9.068, 11.922], [11.954, 8.204, 7.979], [5.369, 0.006, 0.78]]}}, "structure_relaxed_by_dft": {"cubic_cell_side_angstrom": 11.957, "positions_angstrom": {"Ba": [[10.807, 10.809, 0.62], [0.518, 2.816, 10.984], [2.04, 6.123, 5.713], [2.477, 5.911, 1.629]], "Bi": [[11.18, 0.776, 3.745], [8.002, 11.165, 3.596], [7.846, 11.609, 10.363], [9.525, 1.79, 6.742], [2.793, 9.973, 5.961], [7.856, 2.105, 1.772], [7.04, 4.317, 7.874], [3.594, 1.671, 8.728], [11.499, 8.753, 4.238], [8.962, 6.645, 5.85], [8.837, 4.896, 11.074], [5.24, 9.265, 3.334], [5.164, 6.546, 11.235], [4.586, 0.743, 4.401]], "O": [[0.312, 6.241, 3.39], [10.571, 8.171, 11.585], [10.637, 4.615, 10.075], [6.563, 6.448, 5.746], [4.391, 1.185, 11.117], [3.909, 5.897, 3.862], [3.47, 0.662, 1.836], [2.45, 1.125, 4.301], [5.811, 11.766, 8.562], [6.489, 10.328, 4.834], [11.685, 4.683, 1.095], [1.004, 6.265, 8.357], [2.586, 3.195, 7.335], [3.055, 6.724, 10.652], [3.14, 3.245, 10.186], [7.488, 0.467, 0.517], [4.235, 9.355, 7.692], [10.694, 7.09, 9.279], [11.33, 10.686, 3.284], [10.376, 9.643, 8.675], [4.036, 3.211, 3.58], [0.991, 8.449, 9.961], [8.788, 8.09, 7.448], [9.171, 5.149, 7.435], [1.515, 10.736, 0.3], [3.778, 10.255, 1.241], [4.341, 0.655, 6.516], [11.841, 3.19, 8.45], [0.901, 0.929, 1.934], [8.204, 0.79, 8.023], [11.144, 6.861, 6.532], [5.552, 2.064, 1.252], [5.862, 10.793, 11.11], [11.0, 0.219, 7.555], [1.805, 8.522, 7.37], [11.112, 0.414, 10.434], [1.34, 1.059, 8.786], [0.178, 4.293, 6.233], [11.278, 9.587, 6.319], [5.187, 5.04, 1.585], [3.808, 10.658, 4.012], [9.412, 0.301, 5.152], [7.622, 2.884, 6.418], [3.404, 9.537, 10.057], [1.178, 7.907, 0.594], [2.879, 3.235, 0.873], [4.15, 6.644, 7.406], [6.173, 10.898, 2.265], [9.857, 1.082, 2.148], [4.31, 8.355, 5.33], [7.757, 3.697, 9.773], [1.616, 8.729, 4.611], [5.269, 7.807, 9.54], [7.445, 9.63, 9.139], [9.145, 8.974, 5.043], [8.842, 9.968, 11.266], [7.221, 1.211, 3.531], [0.887, 3.581, 3.341], [8.032, 6.754, 10.441], [4.304, 7.835, 0.698], [5.712, 2.421, 8.126]], "Te": [[0.857, 2.629, 6.913], [9.358, 9.858, 6.781], [5.233, 4.687, 3.416], [4.436, 2.999, 11.702], [6.384, 0.919, 7.114], [2.158, 11.211, 2.048], [5.533, 7.783, 6.707], [0.085, 7.14, 11.05], [0.063, 11.599, 8.994], [11.373, 4.691, 2.919]], "Zr": [[2.335, 2.302, 2.71], [5.419, 9.877, 9.32], [3.045, 7.759, 8.869], [11.209, 5.207, 8.128], [9.035, 8.441, 9.924], [2.775, 9.006, 11.836], [11.85, 8.194, 7.928], [5.33, 11.944, 0.759]]}}, "notes_on_the_results": {"why_null": "Values of youngs_modulus_gpa, bulk_modulus_gpa and shear_modulus_gpa that aren't known to be sound are left out."}, "run_times": ["r²SCAN response to a field in our DFT code, 8 runs (97 to 100 atoms): 33 to 56 s each on one H100.", "r²SCAN+rVV10 relaxation in our DFT code, 4 runs (97 to 100 atoms): 128 to 306 s each on 8 vCPUs (AMD EPYC, Intel Xeon).", "r²SCAN+rVV10 force constants in our DFT code, along moves proposed by the learned potential PET-MAD-S 1.6, 4 runs (97 to 100 atoms): 142 to 363 s each on 8 vCPUs (AMD EPYC, Intel Xeon)."]}